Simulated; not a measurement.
{"formula": "SrNb2O6", "space_group": "P2_1/c", "property": "point defect", "of": {"defect": "interstitial H"}, "method": {"name": "HSE06 supercell at one k-point, with the atoms held where r²SCAN left them after a search in PBEsol, and corrected for its size", "program": "VASP 6.6.1, with our DFT code for the band gap and the permittivities, and pydefect 0.10.1 for the correction", "known_error": "This sort of defect wasn't checked systematically, but donors' levels deeper than 0.1 eV were 0.3 eV from measured ones on average, and anion vacancies' 0.5 eV."}, "notes": ["Charges from +1 to −1 were calculated, in a supercell of 72 atoms whose images lie 9.5 Å apart. There, at one mean-value k-point, away from Γ, VASP relaxed eleven defect structures with PBEsol, and then, with r²SCAN, the best at each charge that the defect held. A relaxation stops, often at its first step in the second functional, once it is predicted to gain under 4 meV more in the first or 8 meV in the second, and that gain is counted. One that runs out of steps may have up to 50 meV left. The size correction (after Kumagai and Oba) uses a static permittivity of 16 to 51 by axis.", "Only its likeliest places were calculated, so a lower one may have been missed. Only the nearest neighbours are listed, so longer bonds may be left out.", "In such a compound of Nb, HSE06's gap may be too wide as well as too narrow, and the levels' depths err with it.", "The remaining notes are on the crystal's structure and ground state.", "In a wide-gap oxide of Ti, V, Nb, Ta, Mo or W, the gap in r²SCAN is typically 0 to 15% below the measured edge of absorption, by our tests."], "values": {"host_band_gap_eV": 4.53, "stable_charges": [1, 0], "further_charges_may_be_stable": true, "transition_levels": [{"charges": "+1/0", "above_valence_band_eV": 4.15, "below_conduction_band_eV": 0.38}]}, "structure": {"cell": {"a": 7.717, "b": 5.601, "c": 11.046, "beta": 90.32}, "sites": [["Sr", "4e", 0.2499, 0.0352, 0.0391], ["Nb", "4e", 0.0122, 0.5258, 0.144], ["Nb", "4e", 0.4765, 0.0336, 0.3573], ["O", "4e", 0.0336, 0.7187, 0.9743], ["O", "4e", 0.0483, 0.6373, 0.712], ["O", "4e", 0.2486, 0.1408, 0.3711], ["O", "4e", 0.2508, 0.0328, 0.6462], ["O", "4e", 0.4491, 0.6421, 0.7129], ["O", "4e", 0.4668, 0.7195, 0.9743]], "relaxed_in": "r²SCAN", "starting_structure": "a measured one from the Crystallography Open Database"}, "ground_state": {"method": "r²SCAN", "program": "our DFT code", "energy_above_hull_meV_per_atom": 0, "magnetic_order": "none"}, "notes_on_the_results": {"notes": ["VASP then ran HSE06 on three of the defect's structures and on the perfect cell, with the atoms held. Those are the states that were stable in r²SCAN or might become so, and the hybrid hasn't tested any other charge. The valence-band top is the perfect cell's highest level, moved by r²SCAN's step from its k-point to the true top, and the gap of 4.5 eV is HSE06's by our DFT code.", "As the Fermi level rises through the gap, the defect's charge goes from +1 to 0. (+1/0) lies 4.15 eV above the valence-band top and 0.38 eV below the conduction-band bottom. No negative state was found to be stable in the gap (but no starting structure put a second electron into the first one's distortion).", "Counting from the valence-band top, the study from r²SCAN's energies, in the same gap, has (+1/0) at 4.08 eV. That study's energy at a charge of 0 isn't plain r²SCAN's, whose self-interaction tends to spread a carrier. The trapped electron's energy is taken from its orbital, as calculated in the same structure without that carrier.", "At a charge of +1, it has 1 O at 1.02 Å. At a charge of 0, with one unpaired electron and 47% of the atoms' spin on one Nb, it has 1 O at 1.00 Å.", "With self-interaction taken out, the study in r²SCAN traps an electron 0.45 eV from the conduction-band bottom, at a charge of 0. Methods can differ by half an eV or more on such a carrier, even on one structure."]}, "run_times": {"this_property": ["Our DFT code, r²SCAN single point, 2 runs (36 atoms): 22 s (24 k-points) and 54 s (90 k-points) on 4 vCPUs (Intel Xeon 6975P-C).", "Our DFT code, HSE06 single point (36 atoms, 18 k-points): 1.7 min on 16 vCPUs (AMD EPYC 9R45).", "Our DFT code, r²SCAN single point with band energies (36 atoms, 48 k-points, bands at 4 k-points): 35 s on 4 vCPUs (Intel Xeon 6975P-C).", "Our DFT code, r²SCAN DFPT Γ-point phonons, permittivity and Born charges with their ground state (36 atoms, 24 k-points, further k-points of its own for the field's response): 7 s on one H100 GPU.", "pydefect, finite-size charge corrections, 20 runs: 2 to 4 s each on 4 vCPUs (AMD EPYC), summing to 51 s.", "Its runs, timed or not, include those on the perfect crystal, and the semilocal search for the defect's structures."]}}